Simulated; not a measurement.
{"formula": "PdC10N2H10I2", "space_group": "C2/m", "property": "relaxed structure and formation energy", "method": {"name": "r²SCAN+rVV10", "program": "dft", "known_error": "On molecular and organic crystals with hydrogen in our tests, none with a Hubbard U, it put 14 formation energies 0.1 eV per atom below their measured enthalpies, and made volumes 5% too small, on average. Its competing phases and elements may have used any of our builds. Put on one zero, their energies agreed within 0.13 meV per atom in nine of ten, but about one magnetic run in fifty ended in another state."}, "notes": ["The values with spin–orbit coupling rest on a further run, with no atom moved. All the others leave it out.", "The hull is built from a list of measured and predicted phases of these elements, in the same method. Most of those were relaxed by a learned potential and then loosely by DFT, which in a few left the potential's cell as it was.", "In our tests the cohesive energies of 22 transition metals missed by 0.4 eV per atom on average, and a compound carries its elements' errors in proportion.", "The formation energy leaves out zero-point energy, which matters with so much hydrogen.", "The cohesive energy is relative to free atoms, and not to free molecules.", "An organic compound can lie far above the hull and still keep, since its bonds change only over high barriers.", "A label such as H1 counts that element's sites, in the structure's order.", "Our list of phases has no other structure of this formula, so none was compared."], "caution": "Some of these results are doubtful; see the notes after them.", "values": {"formation_energy_eV_per_atom": -0.053, "energy_above_hull_meV_per_atom": 212, "cohesive_energy_eV_per_atom": 4.75, "band_gap_eV": 1.92, "gap_is_direct": false, "least_direct_gap_eV": 2.02, "density_g_per_cm3": 2.71, "volume_Å3_per_atom": 12.71, "magnetic_order": "none", "formation_energy_with_spin_orbit_eV_per_atom": -0.052, "band_gap_with_spin_orbit_eV": 1.83, "least_direct_gap_with_spin_orbit_eV": 1.9, "dimensions_of_bonding": 0, "is_polar": false, "nearest_neighbours_Å": {"H–C": 1.08, "N–C": 1.34, "N–Pd": 2.02, "Pd–I": 2.64}, "neighbours": {"N": "2 C at 1.34 Å (119° apart) and 1 Pd at 2.02 Å", "H1, H2 and H3": "1 C at 1.08 to 1.09 Å", "Pd": "2 N at 2.02 Å (180° apart) and 2 I at 2.64 Å [PdN₂I₂ square]", "C1 and C3": "1 H at 1.08 Å and 2 C at 1.38 to 1.39 Å (C–C–C 119°)", "C2": "1 H at 1.09 Å, 1 N at 1.34 Å and 1 C at 1.38 Å (N–C–C 122°)", "I": "1 Pd at 2.64 Å"}, "shortest_distances_of_other_pairs_Å": {"Pd–C": 2.94}, "lowest_mixture_of_other_formulas": [{"formula": "NH4I", "space_group": "P4/nmm", "share_of_atoms": 0.48, "formation_energy_eV_per_atom": -0.499, "structure_is_from": "the Materials Project"}, {"formula": "C", "share_of_atoms": 0.38}, {"formula": "CH4", "space_group": "I-43m", "share_of_atoms": 0.1, "formation_energy_eV_per_atom": -0.258, "structure_is_from": "the Materials Project"}, {"formula": "Pd", "share_of_atoms": 0.04}], "energy_above_that_mixture_meV_per_atom": 212}, "measured": ["The calculation began from the structure of COD 4103846 (Journal of the American Chemical Society, 2009, doi:10.1021/ja808975a).", "Measured: volume 13.68 Å³/atom (293 K, diffraction)."], "structure": {"cell": {"a": 7.611, "b": 15.224, "c": 5.498, "beta": 93.88}, "sites": [["N", "4g", 0, 0.1328, 0], ["H", "4g", 0, 0.386, 0], ["H", "8j", 0.1164, 0.1375, 0.6724], ["H", "8j", 0.1235, 0.3022, 0.6609], ["Pd", "2a", 0, 0, 0], ["C", "4g", 0, 0.3147, 0], ["C", "8j", 0.0648, 0.1772, 0.8152], ["C", "8j", 0.0673, 0.2681, 0.8102], ["I", "4i", 0.259, 0, 0.3455]], "relaxed_in": "r²SCAN+rVV10", "before_relaxation": {"source": "a measured one from the Crystallography Open Database", "space_group": "C2/m", "cell": {"a": 8.71, "b": 14.865, "c": 5.368, "beta": 100.13}, "sites": [["N", "4g", 0, 0.136, 0], ["H", "4g", 0, 0.3841, 0], ["H", "8j", 0.1128, 0.1499, 0.7177], ["H", "8j", 0.1134, 0.3054, 0.7112], ["Pd", "2a", 0, 0, 0], ["C", "4g", 0, 0.3216, 0], ["C", "8j", 0.066, 0.1814, 0.8341], ["C", "8j", 0.067, 0.275, 0.8299], ["I", "4i", 0.2432, 0, 0.3683]]}}, "notes_on_the_results": {"notes": ["DFT reaches this structure both by itself and after a learned potential has taken the relaxation's first steps. No distortion of lower symmetry was looked for, except any that an order of spins or orbitals brings, so the crystal may be unstable against one.", "Its volume ends 7% smaller and its cell's a ends 13% shorter than in the measured structure from which it began. The calculation leaves out thermal and zero-point expansion.", "The strongest bonds, judged by their lengths, form separate PdC₁₀N₂H₁₀I₂ groups, and the shortest contact between those is H–H at 2.49 Å. Between atoms other than H it is C–C at 3.40 Å.", "The formation energy is relative to N₂ molecules, H₂ molecules, fcc Pd (ferromagnetic in r²SCAN+rVV10, unlike the real metal; the moments lower that metal by about 10 meV per Pd atom), graphite and solid I₂.", "No moments survive from a start with parallel spins.", "The band gap is indirect, from a point near k = (0.27, 1, 0.48) to Γ. The least direct gap lies at a point near k = (0.54, 0.04, 0.46). Here k is in the reciprocal axes of the conventional cell.", "In our tests on crystals of molecules, so narrow a gap in r²SCAN+rVV10 was typically 25 to 40% narrower than HSE06's."]}, "run_times": {"relaxation_and_ground_state": ["The learned potential PET-MAD, first guess at the structure, which DFT may not use (25 atoms): 18 s on 4 vCPUs (AMD EPYC).", "r²SCAN+rVV10 single point, 2 runs (25 atoms, spin-polarised): 8 s (36 k-points) and 9 s (24 k-points) on 16 vCPUs (AMD EPYC).", "r²SCAN+rVV10 single point (25 atoms, 24 k-points): 13 s on 4 vCPUs (AMD EPYC).", "r²SCAN+rVV10 relaxation, 5 runs (25 atoms): from 13 s (24 k-points, 8 steps) to 16 s (24 k-points, 10 steps) on 16 vCPUs (AMD EPYC), summing to 73 s.", "r²SCAN+rVV10 single point with band energies, 4 runs (25 atoms, 36 k-points): from 6 s (bands at 15 k-points) to 12 s (bands at 85 k-points) on 16 vCPUs (AMD EPYC), summing to 35 s.", "r²SCAN+rVV10+SOC single point with band energies (25 atoms, 24 k-points, bands at 14 k-points): 13 s on 16 vCPUs (AMD EPYC).", "Together these used 39 vCPU-minutes."]}}